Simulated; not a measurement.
{"formula": "Ca2IrInN", "space_group": "P4/mmm", "property": "Bader charges", "method": {"name": "r²SCAN, with Bader's analysis of the density", "program": "our DFT code", "known_error": "In our tests on over 100 crystals, our DFT code's and VASP's mean charges of an element differed by 0.01 e in the median, and by about 0.3 e at most, in perchlorates, where our DFT code's match a calculation with all the electrons."}, "notes": ["A Bader charge is not an oxidation state: in a salt it's usually smaller, and in an alloy it also counts how the atoms share the space.", "Our own script averages the atoms' charges, and gives any maximum of the density on a bond between two like atoms of a non-metal or metalloid to those atoms.", "Electrons between the atoms, as in an electride, count as an atom's unless the density has a maximum there.", "The values leave out spin–orbit coupling."], "structure": {"cell": {"a": 5.121, "c": 3.8}, "sites": [["Ca", "2e", 0, 0.5, 0.5], ["Ir", "1a", 0, 0, 0], ["In", "1c", 0.5, 0.5, 0], ["N", "1b", 0, 0, 0.5]], "relaxed_in": "r²SCAN", "starting_structure": "a calculated one from the Alexandria database"}, "values": {"mean_charges_e": {"Ca": 1.36, "Ir": -0.48, "In": -0.89, "N": -1.36}, "mean_basin_volumes_Å3": {"Ca": 13.4, "Ir": 27.1, "In": 33.5, "N": 12.3}}, "ground_state": {"method": "r²SCAN", "program": "our DFT code", "energy_above_hull_meV_per_atom": 83, "magnetic_order": "none"}, "run_times": {"this_property": ["Our DFT code, r²SCAN single point with Bader charges (5 atoms, 882 k-points): 15 s on 4 vCPUs (AMD EPYC)."]}}